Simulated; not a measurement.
{"formula": "LiLa(CO3)2", "space_group": "C2/c", "property": "electronic permittivity and Born charges", "method": {"name": "HSE06 perturbation theory, with the ions held, on the structure from r²SCAN", "program": "dft", "known_error": "In our tests of HSE06 on 19 crystals without moments, the electronic permittivity was typically 2% from the measured one, and at worst 35% too low."}, "notes": ["The indices and the reflectance, at normal incidence, hold well below the gap and above the vibrations, and the polarisability is by Clausius and Mossotti's relation. A single permittivity is a mean over directions, and the single index and the reflectance follow from the mean electronic permittivity. The principal indices are listed lowest first, and the birefringence is their spread.", "Tensors have x along a and y in the plane of a and b, and a Born tensor is that of the atom at its site's listed position, with a row for each direction of the field. An element's sites are numbered in the structure's order.", "The structure's stability wasn't tested in HSE06.", "The remaining notes are on the crystal's structure and ground state.", "The gap in r²SCAN is typically 20 to 30% too narrow, by our tests."], "values": {"electronic_permittivity": 2.89, "refractive_index": 1.7, "principal_refractive_indices": [1.609, 1.736, 1.755], "birefringence": 0.146, "reflectance_below_the_gap": 0.067, "electronic_polarisability_Å3_per_formula_unit": 10.5, "electronic_permittivity_tensor": [[2.88, 0, 0.24], [0, 3.01, 0], [0.24, 0, 2.78]], "born_charges_e": [{"site": "Li", "mean": 1.08, "tensor": [[1.06, 0, 0.08], [0, 1.06, 0], [0.08, 0, 1.12]]}, {"site": "La", "mean": 4.28, "tensor": [[4.54, 0, 0.12], [0, 4.29, 0], [0.28, 0, 4.03]]}, {"site": "C", "mean": 2.41, "tensor": [[2.09, 1.01, 1.21], [0.96, 3.05, -0.48], [1.05, -0.75, 2.11]]}, {"site": "O1", "mean": -1.69, "tensor": [[-1.63, -0.14, -0.7], [-0.09, -1.42, 0.41], [-0.67, 0.39, -2.03]]}, {"site": "O2", "mean": -1.68, "tensor": [[-2.0, -1.05, -0.27], [-1.1, -1.89, -0.26], [-0.2, -0.15, -1.16]]}, {"site": "O3", "mean": -1.72, "tensor": [[-1.25, 0.25, -0.34], [0.21, -2.41, -0.79], [-0.36, -0.95, -1.5]]}]}, "structure": {"cell": {"a": 10.175, "b": 7.874, "c": 6.884, "beta": 124.78}, "sites": [["Li", "4e", 0, 0.2475, 0.25], ["La", "4e", 0, 0.8053, 0.25], ["C", "8f", 0.2321, 0.4425, 0.6273], ["O", "8f", 0.1211, 0.0852, 0.1961], ["O", "8f", 0.1237, 0.3308, 0.5592], ["O", "8f", 0.2029, 0.4147, 0.0211]], "relaxed_in": "r²SCAN", "starting_structure": "a calculated one from the Materials Project"}, "ground_state": {"method": "r²SCAN", "program": "dft", "energy_above_hull_meV_per_atom": 0, "magnetic_order": "none"}, "run_times": {"this_property": ["HSE06 single point (20 atoms, 16 k-points): 8 s on 16 vCPUs (Intel Xeon).", "HSE06 DFPT permittivity and Born charges with their ground state (20 atoms, 16 k-points, further k-points of its own for the field's response): 61 s on 16 vCPUs (Intel Xeon).", "Together these used 18 vCPU-minutes."]}}